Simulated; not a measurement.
{"formula": "Rb2KCdF6", "space_group": "P2_1/c", "property": "orbital make-up of the electronic states", "method": {"name": "r²SCAN, with Löwdin's projections of the states", "program": "our DFT code", "known_error": "In our tests on 61 crystals, our DFT code and VASP agreed within 0.05 eV on a centre and 1 point on a share nine times in ten, but another choice of orbitals often changes a share by 10 to 60% of itself, and typically moves a centre by 0.1 eV, or by 0.3 for an early metal's d and 0.7 for a metal's p."}, "notes": ["Our DFT code projects the states on free atoms' orbitals, made orthogonal by Löwdin's method, and our own script averages over energy, so counts and shares are approximate.", "A shell's centre is the mean energy of the middle 80% of its filled states, over all its element's atoms, and its marks are the means around their 10% and 90% points. Its count includes its share of the bonds, so a formally empty shell has one too.", "What a shell has below the lowest energy that is counted, as in the 2s bands of N, O and F, is left out, so its count can be short.", "In our tests against measurement (in arXiv:1505.05245 and arXiv:2007.11150), r²SCAN put the d states of Zn and Cd 1.6 to 3.2 eV too high.", "Energies are from the Fermi level, and states are counted down to −12 eV, or −17 for Rb 4p, K 3p and Cd 4d. A shell may have gaps between its marks, so its centre is a mean and needn't be a level. Weight in a distant band can pull a mark far out, and the centre too.", "Densities of states are of both spins, and are converged to about 5%, except beside narrow peaks and in dips. Those at the Fermi level are averaged over about 0.1 eV, so beside a steep edge they take in its tail.", "The empty d shells of Rb and K aren't projected on, though those of Ca, Sr and Ba are. So the other atoms' figures take in part of that weight, and can read up to about a fifth higher than they would beside one of those three.", "The rest of the states lies in shells that aren't named, such as most elements' outer s, or in no orbital, as between the atoms. Most metals' empty p shells aren't projected on, so their neighbours' counts and shares take in part of that weight.", "These states are calculated without spin–orbit coupling, which would split Rb 4p.", "The remaining notes are on the crystal's structure and ground state.", "Without a U, r²SCAN can turn an insulating oxide or halide with moments into a metal.", "r²SCAN can give a metal moments that are too large, or that the real one lacks, and can choose the wrong order."], "caution": "The crystal's structure or ground state is in some doubt; see the notes after the results.", "values": {"filled_shells": {"Rb 4p": {"electrons_per_atom": 6.0, "centre_eV": -7.65, "lower_mark_eV": -7.7, "upper_mark_eV": -7.6}, "K 3p": {"electrons_per_atom": 6.0, "centre_eV": -9.96, "lower_mark_eV": -10.0, "upper_mark_eV": -9.9}, "Cd 4d": {"electrons_per_atom": 9.7, "centre_eV": -5.7, "lower_mark_eV": -6.2, "upper_mark_eV": -3.3}, "F 2p": {"electrons_per_atom": 5.7, "centre_eV": -1.57, "lower_mark_eV": -3.3, "upper_mark_eV": -1.0}}, "states_at_the_fermi_level_per_eV_per_atom": 0.87, "mean_states_per_eV_per_atom_in_ranges_from_the_fermi_level": {"−1.5 to 0 eV": 1.43, "−0.3 to 0 eV": 0.34, "0 to 0.3 eV": 0.33, "0 to 1.5 eV": 0.066}, "shares_at_the_fermi_level_percent": {"F 2p": 79, "Cd 4d": 19, "the rest": 2}, "states_at_the_fermi_level_per_eV_per_atom_of_its_element": {"Cd 4d": 1.61, "F 2p": 1.15}}, "structure": {"cell": {"a": 6.39, "b": 6.535, "c": 11.102, "beta": 124.94}, "sites": [["Rb", "4e", 0.2607, 0.0432, 0.7503], ["K", "2a", 0, 0, 0], ["Cd", "2d", 0.5, 0, 0.5], ["F", "4e", 0.1986, 0.0253, 0.2727], ["F", "4e", 0.268, 0.688, 0.0362], ["F", "4e", 0.3585, 0.2331, 0.0434]], "relaxed_in": "r²SCAN", "starting_structure": "a calculated one from the Alexandria database"}, "ground_state": {"method": "r²SCAN", "program": "our DFT code", "energy_above_hull_meV_per_atom": 17, "magnetic_order": "ferromagnetic", "kind_of_order_is_decided_in_this_method": false}, "notes_on_the_results": {"notes": ["Within 1.5 eV of the Fermi level the density of states, per eV and atom and averaged over about 0.1 eV, is highest (4.57) at −1.40 eV. It stays above half of that from −1.58 to −1.07 eV, which reaches beyond those 1.5 eV. Within 1.5 eV of the Fermi level it is lowest (0.000) at the upper end of that range.", "The remaining notes are on the crystal's structure and ground state.", "The magnetic order is undecided, since the lowest states are too close to rank with confidence."]}, "run_times": {"this_property": ["Our DFT code, r²SCAN single point with density of states (20 atoms, 144 k-points, 880-point k-mesh for the density of states, spin-polarised): 5.0 min on 16 vCPUs (Intel Xeon)."]}}